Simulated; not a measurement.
{"formula": "ZrPd9Ga2", "space_group": "P4/mmm", "property": "electric field gradients and quadrupole couplings", "method": {"name": "r²SCAN", "program": "our DFT code", "known_error": "In our tests on 74 crystals, 83 quadrupole couplings of various elements lay typically 10% from the measured ones, and within 25% four times in five, though small ones can be far off."}, "notes": ["The gradients are for atoms at rest. Vzz is the tensor's principal value of largest size. A coupling is the size of eQVzz/h, for the isotope's tabulated quadrupole moment Q (Stone, IAEA, INDC(NDS)-0833, 2021). A site's number counts its element's sites in the structure's order."], "caution": "Some of these results are doubtful; see the notes after them.", "structure": {"cell": {"a": 3.958, "c": 11.586}, "sites": [["Zr", "1a", 0, 0, 0], ["Pd", "1c", 0.5, 0.5, 0], ["Pd", "2e", 0, 0.5, 0.5], ["Pd", "2h", 0.5, 0.5, 0.3356], ["Pd", "4i", 0, 0.5, 0.1722], ["Ga", "2g", 0, 0, 0.3419]], "relaxed_in": "r²SCAN", "starting_structure": "a calculated one from the Alexandria database"}, "values": {"sites": {"Zr": {"Vzz_1e21_V_per_m2": -0.1, "asymmetry": 0.0, "isotope": "91Zr", "quadrupole_coupling_size_MHz": 0.411, "highest_NQR_line_MHz": 0.123}, "Pd1": {"Vzz_1e21_V_per_m2": -12.1, "asymmetry": 0.0, "isotope": "105Pd", "quadrupole_coupling_size_MHz": 194, "highest_NQR_line_MHz": 58.1}, "Pd2": {"Vzz_1e21_V_per_m2": -6.31, "asymmetry": 0.01, "isotope": "105Pd", "quadrupole_coupling_size_MHz": 101, "highest_NQR_line_MHz": 30.2}, "Pd3": {"Vzz_1e21_V_per_m2": -4.2, "asymmetry": 0.0, "isotope": "105Pd", "quadrupole_coupling_size_MHz": 67.0, "highest_NQR_line_MHz": 20.1}, "Pd4": {"Vzz_1e21_V_per_m2": -7.72, "asymmetry": 0.24, "isotope": "105Pd", "quadrupole_coupling_size_MHz": 123, "highest_NQR_line_MHz": 36.5}, "Ga": {"Vzz_1e21_V_per_m2": 0.13, "asymmetry": 0.0, "Vzz_axis": "along c", "isotope": "69Ga", "quadrupole_coupling_size_MHz": 0.55, "highest_NQR_line_MHz": 0.275}}}, "ground_state": {"method": "r²SCAN", "program": "our DFT code", "energy_above_hull_meV_per_atom": 23, "magnetic_order": "none"}, "notes_on_the_results": {"notes": ["By Löwdin's projections, Ga's p orbital along the axis of Vzz holds 0.69 electrons, and the two across it 0.68 each on average. These counts move charge from anions to cations, so they compare only between sites with like neighbours, and to about 0.03 electron. In our tests an imbalance of under 0.2 electron followed the gradient poorly.", "The gradient at Pd1, Pd2, Pd3 and Pd4 is what is left of large parts that cancel. In our repeats of gradients over 0.3 × 10²¹ V/m² that passed our other checks, our DFT code's and VASP's sizes differed by over a quarter at 3 of 36 sites of Pd and 12 of 55 of Pt.", "At Zr, Pd1, Pd2, Pd3 and Pd4, a coarser mesh of k-points may change the gradient by up to a quarter, or by 0.04 × 10²¹ V/m² where it is small."]}, "run_times": {"this_property": ["Our DFT code, r²SCAN single point with electric field gradients (12 atoms, 1,014 k-points): 13 s on 16 vCPUs (AMD EPYC).", "Our DFT code, r²SCAN single point with electric field gradients (12 atoms, 486 k-points): 26 s on 4 vCPUs (AMD EPYC).", "Our DFT code, r²SCAN single point (12 atoms, 486 k-points): 35 s on 4 vCPUs (AMD EPYC).", "Together these used 7.5 vCPU-minutes."]}}